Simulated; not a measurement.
{"formula": "Mg2Ru3Ga5", "space_group": "C2/c", "property": "plasma frequency and Fermi velocity", "method": {"name": "r²SCAN", "program": "The DFT code and BoltzTraP2 26.3.1", "known_error": "In our tests on 28 metals, its plasma frequencies missed the measured ones by 13% in the median and were mostly too high, most of all in the magnets Fe and FeSn, at 1.7 and 2.6 times the measured."}, "notes": ["BoltzTraP2 interpolated the bands from 1486 irreducible k-points. The sums over the Fermi surface are at 300 K, without spin–orbit coupling. The plasma frequency is Drude's, unscreened. All electrons are taken to have one mean free path λ, which isn't calculated. Correlations that make electrons heavier are left out."], "structure": {"cell": {"a": 9.257, "b": 12.126, "c": 5.58, "beta": 99.69}, "sites": [["Mg", "8f", 0.1212, 0.2294, 0.1093], ["Ru", "4e", 0, 0.4754, 0.25], ["Ru", "8f", 0.1525, 0.1455, 0.6128], ["Ga", "4e", 0, 0.0163, 0.25], ["Ga", "8f", 0.1154, 0.3472, 0.6], ["Ga", "8f", 0.2269, 0.4637, 0.0353]], "relaxed_in": "r²SCAN", "starting_structure": "a calculated one from the Alexandria database"}, "values": {"plasma_frequency_eV": 1.81, "rms_fermi_velocity_1e5_m_per_s": 2.27, "resistivity_times_mean_free_path_1e-16_ohm_m2": 39.6, "lowest_plasma_frequency_eV": 1.33, "highest_plasma_frequency_eV": 2.38, "resistivity_times_mean_free_path_along_best_axis_1e-16_ohm_m2": 26.8, "resistivity_times_mean_free_path_along_worst_axis_1e-16_ohm_m2": 57.5}, "ground_state": {"method": "r²SCAN", "program": "dft", "energy_above_hull_meV_per_atom": 79, "magnetic_order": "none"}, "notes_on_the_results": {"notes": ["The plasma frequency is 2.38 eV at 9° from [101], 1.55 along b and 1.33 at 19° from [10−1], with a root mean square of 1.81. On their own k-mesh, these sums have 0.38 states per eV and atom at the Fermi level.", "The resistivity times λ is 26.8 × 10⁻¹⁶ Ω m² at 7° from [101], 47.4 along b and 57.5 at 22° from [10−1], with a harmonic mean of 39.6."]}, "run_times": {"this_property": ["r²SCAN single point with band energies, 8 runs (20 atoms, 175 k-points): from 30 s (bands at 75 k-points) to 1.8 min (bands at 743 k-points) on 16 vCPUs (Intel Xeon), summing to 9.9 min.", "BoltzTraP2, band interpolation and Boltzmann transport, 4 runs (20 atoms, 6 bands): from 2 s (75 irreducible k-points) to 11 s (1,486 irreducible k-points) on 4 vCPUs (AMD EPYC), summing to 19 s.", "Together these used 2.7 vCPU-hours."]}}